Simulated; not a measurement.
{"fragment": "SiH3SiH2SiH2", "formula": "Si3H7", "covered_by": "Cl*, 6 in the cell, or 5.7 a nm²", "face": "δ-Ni₂Si(100)", "about": "Part of a network of reactions for the thermal atomic layer deposition of Ni2Si on itself. The slab was cut from the crystal at rev-vdW-DF2's lattice (a = 5.016, b = 3.715, c = 7.040 Å), and is 6.9 Å thick, with its lowest 44% of atoms held and Ni outermost. In rev-vdW-DF2 it had the lowest surface energy, by only 1 to 3%, of 57 endings of 9 low-index faces that aren't polar, each in its smallest cell, at chemical potentials midway between those of the film's equilibria with its two neighbouring solids. In rev-vdW-DF2's tests of this slab with Cl, CO and an adatom, a finer k-mesh than the energies' moved an energy of adsorption by up to 0.007 eV (0.5%), a wider cell (where the site was the same) by 0.009 eV (0.7%), and more held layers by 0.07 eV (5.0%), where the percentages are of those energies' mean size. The film is taken to be this form of the crystal, though it may grow in another, or be amorphous.", "method": "Plane-wave PAW DFT in our DFT code. rev-vdW-DF2 made the structures and vibrations, from starts that learned potentials proposed, and r²SCAN+rVV10, optB88-vdW and RPBE are single points on those structures. optB88-vdW is close kin to rev-vdW-DF2, so their agreement shows little. RPBE has no dispersion, so it binds large fragments too weakly, to the slab and to each other. A star marks what is adsorbed. Energies are electronic, with no zero-point energy unless they say so. PET-MAD ran with D3 dispersion. The slab is Ni48Si24, with its lowest 32 atoms held, in a cell of 1.05 nm² by 25 Å, with a dipole correction. Its k-mesh is 2×2 shifted for structures and 3×3 for energies, which are extrapolated from a Gaussian smearing of 0.2 eV. Each energy had a search for lower electronic states. rev-vdW-DF2's also tested for a magnet, and the other methods have spin only where it found one. In a bond or a structure the slab's atoms are marked (s) and the layer's (l), and z is from the slab's highest atom under the layer alone. Atoms count as bonded within 1.22 times the sum of their covalent radii plus 0.1 Å, and hollows of different stacking aren't told apart. Wavenumbers are with the slab held still, so by the reduced mass the stretch of a bond to one of its atoms is too low, by up to about half where that atom is much the lighter. The layer is held still too, so the stretch of a heavy atom's bond to one of its light atoms can be several times too low. The layer's copies are spectators, and whatever the equation names is added to them. Every structure has that same count, which stay whole on the slab but are arranged anew, and its energy is taken against the layer alone, as its own search arranged it, which needn't be the lowest way. What is added can squeeze the spectators into the rest of a small cell, which can cost more than on a wide face at this coverage. Only a metal atom that is added, bare or in a complex, may bond to spectators, and not if one of its ligands is their like. Any other bond to one counts as another species, and so as another step. Whether such a layer would form, or last at a process's temperature, isn't tested here.", "the_layer_alone_in_rev-vdW-DF2": {"copies_by_their_bonds": {"Cl to 2 Ni": 4, "Cl to 1 Ni and 1 Si": 2}}, "known_errors": ["Against 9 binding energies of H, O and small molecules on Ru, Rh and Ir, derived from measurements, the mean absolute error was 0.33 eV (29% of the mean size) in rev-vdW-DF2, 0.49 (43%) in r²SCAN+rVV10, 0.33 (29%) in optB88-vdW and 0.29 (25%) in RPBE. In rev-vdW-DF2, all of them were too strong. RPBE's error is mostly that of NH₃ and two alkanes, which it binds too weakly or not at all. In rev-vdW-DF2, 7 differences between them of over 0.2 eV (0.61 on average) were 25% off, and 100% had the right sign. So rev-vdW-DF2 missed our pass mark (0.2 eV and 25%, with differences under 50% off and 85% right in sign). Trends between faces are barely tested. No measured case had a halogen, a precursor or a large ligand, or was on Mo or a compound.", "That check is of clean faces. Among spectators only two values were checked, water's binding among O on Ru and CO's barrier to burning among O on Rh (with 0.44 of a layer, against the measured 0.5), and the mean absolute error was 0.18 eV (20% of the mean size) in rev-vdW-DF2, 0.33 (37%) in r²SCAN+rVV10, 0.18 (21%) in optB88-vdW and 0.27 (30%) in RPBE. These are too few for a pass.", "A lower arrangement may exist. A fragment that is no step's reactant has seldom had such a start.", "Of 161 random states and tops on covered faces, a search twice as long from another seed found one lower by over 0.1 eV for 29 (18%), by 1.12 eV at most, and only a higher one for 25. It found one for 1 of the 2 that had none.", "In 14 random cases with no spin in the narrower cells, VASP's r²SCAN+rVV10 gave the saddles' heights over their two ends within 0.008 eV of this program's on average (1.0% of their mean size), and 0.04 eV at worst."], "search": "The learned potential PET-MAD relaxed 64 starts, and then 32 changes to the lowest. Some were set aside, as it bonded to a spectator (13 starts); it broke up (7 starts); a spectator rose out of contact with the slab (3 starts). Another learned potential relaxed the lowest again. DFT relaxed 5 of the proposed structures.", "reaction": "3 SiH4(g) → SiH3SiH2SiH2* + 2.5 H2(g)", "its_energy_eV": {"clean": {"rev-vdW-DF2": -3.74, "r²SCAN+rVV10": -4.16, "optB88-vdW": -3.29, "RPBE": -2.49}}, "in_rev-vdW-DF2": {"bonded": "Si to 1 Ni and 1 Si; Si to 2 Ni; H to 1 Ni", "bonded_on_the_clean_face": "Si to 3 Ni and 2 Si; H to 1 Ni (×4); Si to 2 Ni (×2)", "bonds_to_the_slab_Å": {"Si1–Ni(s)": [2.2], "Si1–Si(s)": [2.49], "Si4–Ni(s)": [2.27, 2.52], "H6–Ni(s)": [1.61]}, "own_bonds_Å": {"Si1–H2": 1.49, "Si1–H3": 1.49, "Si1–Si4": 2.67, "Si4–H5": 1.49, "Si4–H6": 1.65, "Si4–Si7": 2.37, "Si7–H8": 1.5, "Si7–H9": 1.49, "Si7–H10": 1.49}, "bader_charge_e": 0.51, "bader_charges_e": {"Si1": 1.53, "Si4": 1.15, "Si7": 2.05}, "work_function_eV": {"the_layer_alone": 5.86, "with_it": 5.41}, "wavenumbers_cm-1": "61 79 126 131 142 172 212 259 332 368 416 424 492 497 508 530 695 734 842 900 907 921 1294 1413 2135 2147 2157 2158 2182 2187", "to_the_nearest_spectators_Å": ["H5–Cl(l) 2.63", "H6–Cl(l) 2.76", "H3–Cl(l) 2.78"]}, "run_times": ["a search for a fragment's layers with the learned potential PET-MAD (86 atoms): 2,637 s on 16 vCPUs (AMD EPYC).", "anneals by molecular dynamics, and relaxations with a learned potential, and not DFT (78 atoms): 63 s on one shared H100.", "relaxations with a learned potential, and not DFT, 2 runs (78 to 88 atoms): 1 s each on one shared H100.", "rev-vdW-DF2 relaxation of a slab in our DFT code, 9 runs (78 to 88 atoms): 54 to 364 s each on 16 vCPUs (AMD EPYC, Intel Xeon).", "rev-vdW-DF2 single point on a slab in our DFT code, with a search for lower electronic states, 4 runs (78 to 88 atoms): 24 to 296 s each on 16 vCPUs (AMD EPYC, Intel Xeon).", "a search for a fragment's poses with the learned potential PET-MAD (82 atoms): 489 s on 16 vCPUs (AMD EPYC).", "a search for a fragment's poses among spectators with the learned potential PET-MAD (88 atoms): 486 s on 16 vCPUs (AMD EPYC).", "r²SCAN+rVV10 single point on a slab in our DFT code, with a search for lower electronic states, 2 runs (78 to 88 atoms): 133 to 219 s each on 16 vCPUs (AMD EPYC).", "optB88-vdW single point on a slab in our DFT code, with a search for lower electronic states, 2 runs (78 to 88 atoms): 63 to 68 s each on 16 vCPUs (AMD EPYC).", "RPBE single point on a slab in our DFT code, with a search for lower electronic states, 2 runs (78 to 88 atoms): 35 to 36 s each on 16 vCPUs (AMD EPYC).", "rev-vdW-DF2 force constants of an adsorbate by finite differences in our DFT code, 2 runs (88 atoms): 415 to 554 s each on 16 vCPUs (AMD EPYC, Intel Xeon)."]}